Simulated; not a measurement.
{"formula": "Cs2Bi2Al2O7", "space_group": "P-3m1", "property": "refractive index and optical absorption", "method": {"name": "r²SCAN by independent particles, moved to HSE06's gap, without excitons, local fields, phonons or spin–orbit coupling", "program": "dft", "known_error": "In our tests on 54 crystals with direct gaps over 1.2 eV, it missed the refractive index measured below the gap by 3% on average, while Abbe numbers were about a quarter too high, and absorption near the edge was often only half the measured."}, "notes": ["If p, d or f levels of Bi form a band edge, spin–orbit coupling mixes them, which can brighten a weak or forbidden transition, though not one that parity forbids, and can shrink the spread between polarisations."], "caution": "Some of these results are doubtful; see the notes after them.", "values": {"refractive_index_at_long_wavelengths": 1.8, "electronic_permittivity": 3.26, "refractive_index_at_589_nm": 1.84, "refractive_index_at_589_nm_by_polarisation": {"across c": 1.86, "along c": 1.81}, "birefringence_at_long_wavelengths": 0.043, "birefringence_at_589_nm": 0.051, "abbe_number": 28, "onset_of_direct_absorption_at_1_per_μm_eV": 4.76, "onset_above_band_gap_eV": 0.05, "onset_of_direct_absorption_at_10_per_μm_eV": 5.03, "direct_absorption_at_589_nm_per_μm": 0, "efficiency_of_an_ideal_solar_cell_0.5_μm_thick_by_direct_absorption_percent": 0.0}, "structure": {"cell": {"a": 5.831, "c": 8.864}, "sites": [["Cs", "2d", "1/3", "2/3", 0.4068], ["Bi", "2d", "1/3", "2/3", 0.8623], ["Al", "2c", 0, 0, 0.1951], ["O", "1a", 0, 0, 0], ["O", "6i", 0.1639, 0.8361, 0.7333]], "relaxed_in": "r²SCAN", "starting_structure": "a calculated one, made by putting other elements into a structure from the Materials Project or the Crystallography Open Database and relaxing it with the learned potential PET-OMat"}, "ground_state": {"method": "r²SCAN", "program": "dft", "energy_above_hull_meV_per_atom": 0, "magnetic_order": "none"}, "notes_on_the_results": {"notes": ["Every transition is moved up by 0.79 eV, which makes the least direct gap 4.73 eV, as in HSE06. The band gap in HSE06 is 4.71 eV, and without phonons nothing is absorbed between the two.", "The transition across r²SCAN's least direct gap, at K, is weak: its Kane energy 2|p|²/m is 0.51 eV, as a mean over polarisations (0.77 across c and 0.00 along c). That is summed over the 2 transitions within about 0.03 eV of the lowest. The first transition at that point whose mean Kane energy is 1 eV or more lies 0.23 eV higher.", "Some polarisation reaches 1 per μm at 4.75 eV, and at 5.06 eV all of them do, a spread of 0.31 eV. By axis, it is first reached at 4.75 eV across c and 5.06 eV along c.", "Up to 12 eV, the mean ε₂, smoothed by 0.1 eV, has peaks of 3.5 at 5.6 eV, 3.4 at 7.4 eV, 3.8 at 8.0 eV and 2.7 at 10.3 eV.", "Spin–orbit coupling, which is left out, narrows the least direct gap by 0.06 eV, and may move the onsets by as much.", "The onsets share the error of HSE06's gap. In our tests on crystals other than halides to which it gave 4 to 6 eV, HSE06 missed 14 measured band gaps by 0.4 eV on average, nearly always too narrow, and 28 edges of absorption by as much, either way.", "The remaining notes are on the crystal's structure and ground state.", "Without spin–orbit coupling, a wide gap in r²SCAN of an oxide of Bi is typically within about 10% of the measured edge of absorption."]}, "run_times": {"this_property": ["HSE06 single point with band energies (13 atoms, 36 k-points, bands at 6 k-points): 10 s on 16 vCPUs (AMD EPYC).", "r²SCAN single point with independent-particle optics (13 atoms, 100 k-points, 99 bands, k·p interpolation between the k-points): 48 s on 4 vCPUs (Intel Xeon).", "r²SCAN single point with independent-particle optics (13 atoms, 100 k-points, 1 k-point for the optics, 27 empty bands): 15 s on 4 vCPUs (Intel Xeon).", "Together these used 6.9 vCPU-minutes."]}}